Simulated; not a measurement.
{"formula": "CdPdF6", "space_group": "R-3", "property": "Seebeck coefficient against doping and temperature", "of": {"carriers": "holes"}, "method": {"name": "Boltzmann equation at a constant relaxation time, on r²SCAN's bands with spin–orbit coupling", "program": "The DFT code and BoltzTraP2 26.3.1", "known_error": "In our only tests with gaps over 1 eV in r²SCAN, on three oxides and TiCoSb, whose gaps reach 2.2 eV, it fell short of all 14 measured coefficients, typically by a third."}, "notes": ["BoltzTraP2 interpolated the bands from 141 k-points that symmetry leaves distinct, and misses further points near the edges by about 1 meV.", "Each mass is that of one parabolic band with as many holes and the same conductivity or Seebeck coefficient.", "The values without an axis are for grains of all orientations side by side.", "While one sign of carrier conducts, the coefficient depends on how the relaxation time changes with energy, and not on its length. The second set of values has scattering in proportion to the density of states, which in doped crystals missed measurements by more, nearly always falling short, and sometimes had the wrong sign.", "Doping only moves the Fermi level in the static crystal's bands, which is crude at 10²¹ per cm³. Phonon drag and polarons are left out, and whether the crystal can be so doped or so heated isn't calculated.", "The remaining notes are on the crystal's structure and ground state.", "In our tests on compounds of Rh, Ir, Pd, Pt or Au with oxygen or a halogen, the gap in r²SCAN was typically 30 to 50% narrower than HSE06's, which may itself be too wide."], "caution": "Some of these results are doubtful; see the notes after them.", "structure": {"cell": {"a": 5.085, "c": 14.476}, "sites": [["Cd", "3a", 0, 0, 0], ["Pd", "3b", 0, 0, 0.5], ["F", "18f", 0.0217, 0.3673, 0.0892]], "relaxed_in": "r²SCAN", "starting_structure": "a calculated one from the Materials Project"}, "values": {"net_doping_per_cm3": [1e+18, 1e+19, 1e+20, 1e+21], "seebeck_coefficient_microvolt_per_K": {"300 K": [775, 576, 379, 187], "600 K": [829, 631, 432, 233], "900 K": [860, 661, 463, 264]}, "seebeck_coefficient_with_scattering_by_density_of_states_microvolt_per_K": {"300 K": [711, 512, 315, 127], "600 K": [796, 598, 400, 204], "900 K": [843, 645, 447, 250]}, "seebeck_coefficient_by_axis_microvolt_per_K": {"a": {"300 K": [778, 579, 382, 190], "600 K": [832, 634, 435, 236], "900 K": [862, 664, 465, 266]}, "c": {"300 K": [771, 572, 375, 182], "600 K": [826, 627, 429, 230], "900 K": [856, 658, 459, 260]}}, "conductivity_over_relaxation_time_1e18_per_ohm_m_s": {"300 K": [0.0051, 0.051, 0.51, 4.6], "600 K": [0.0029, 0.029, 0.29, 2.7], "900 K": [0.0019, 0.019, 0.19, 1.8]}, "conductivity_over_relaxation_time_by_axis_1e18_per_ohm_m_s": {"a": {"300 K": [0.0044, 0.044, 0.44, 4.0], "600 K": [0.0025, 0.025, 0.25, 2.4], "900 K": [0.0017, 0.017, 0.17, 1.6]}, "c": {"300 K": [0.0066, 0.066, 0.65, 5.9], "600 K": [0.0036, 0.036, 0.35, 3.3], "900 K": [0.0024, 0.024, 0.23, 2.2]}}, "fermi_level_below_the_valence_band_top_eV": {"300 K": [-0.18, -0.12, -0.06, 0.01], "600 K": [-0.41, -0.29, -0.17, -0.05], "900 K": [-0.67, -0.49, -0.31, -0.13]}, "conductivity_mass_in_electron_masses": {"300 K": [5.5, 5.5, 5.5, 6.1], "600 K": [9.8, 9.8, 9.9, 11], "900 K": [15, 15, 15, 15]}, "seebeck_mass_in_electron_masses": {"300 K": [8.8, 8.8, 8.8, 8.5], "600 K": [6.7, 6.7, 6.7, 6.4], "900 K": [5.7, 5.7, 5.7, 5.5]}, "highest_power_factor_over_relaxation_time_1e10_W_per_m_K2_s": {"300 K": 16, "600 K": 14, "900 K": 13}, "doping_at_that_power_factor_per_cm3": {"300 K": 1e+21, "600 K": 1e+21, "900 K": 1e+21}, "seebeck_coefficient_at_that_power_factor_microvolt_per_K": {"300 K": 187, "600 K": 233, "900 K": 264}, "gap_of_these_bands_eV": 2.36}, "ground_state": {"method": "r²SCAN", "program": "dft", "energy_above_hull_meV_per_atom": 0, "magnetic_order": "none"}, "notes_on_the_results": {"notes": ["The holes are so heavy that they may hop rather than move in bands, which the calculation assumes.", "The bands have a gap of 2.36 eV, against a gap of 2.37 eV without spin–orbit coupling.", "Within 0.3 eV of their top, the valence bands have maxima at the zone-boundary point k = (0, 0.5, 1) (3 valleys), at Γ (one valley, 0.05 eV lower), at Γ (one valley, 0.18 eV lower) and at a point near k = (0.31, 0.13, 1.29) (6 valleys, 0.25 eV lower). Here k is in the reciprocal axes of the conventional cell. Valleys with a barrier of under 15 meV between them count as one.", "The highest power factor is sought among the dopings of 10¹⁷ to 10²¹ per cm³ that give the coefficient the carriers' own sign, and leave the Fermi level within 0.5 eV of the gap. At 300, 600 and 900 K it is still rising at one of those limits."]}, "run_times": {"this_property": ["r²SCAN+SOC single point with band energies, 2 runs (8 atoms, 98 k-points): 10 s (bands at 74 k-points) and 10 s (bands at 87 k-points) on 16 vCPUs (AMD EPYC).", "BoltzTraP2, band interpolation and Boltzmann transport (8 atoms, 6 bands, 141 irreducible k-points): 5 s on 4 vCPUs (Intel Xeon).", "BoltzTraP2, band interpolation and search for valleys (8 atoms, 6 bands, 141 irreducible k-points): 2 s on 4 vCPUs (Intel Xeon).", "Together these used 5.8 vCPU-minutes."]}}